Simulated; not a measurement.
{"series": "Ions by the loss of OEt from MMe(OEt), in the gas", "what_changes": "the central atom, M", "about": "These values are gathered from the members' own records, and the series may have further members that aren't given here. A pair of members is compared in the methods that have both. The methods disagree on it if two put it in opposite orders, each by more than any stated margin, and it's otherwise too close to tell if one is within that margin. Signs are counted likewise. A percentage is null where the mean size is within the margin. Agreement between methods doesn't show that they're right.", "quantities": [{"quantity": "the threshold at 0 K of dissociative attachment, with the electron on what is lost, in eV", "methods_and_checks": ["A threshold is the least energy that an electron has to bring for the parts at rest, with no barrier or resonance calculated, and a negative one means that the step gives out energy. Single points in PySCF, in a triple-zeta basis with diffuse functions (quadruple zeta for CCSD(T)), on ωB97X-D3(BJ) structures, with a shared spin–orbit shift and, unless the value is vertical, zero-point energy. A member may never have been made. Each ion has the lowest form that any start reached. Other isomers weren't searched for, and may lie lower. Thresholds of attachment aren't checked against measurements."], "members": [{"member": "e⁻ + ZnMe(OEt) → ZnMe + OEt⁻", "ωB97M-V": 2.12, "PBE0-D3(BJ)": 2.03, "r²SCAN-D4": 2.03, "B2GP-PLYP-D3(BJ)": 2.13, "CCSD(T)": 2.27}, {"member": "e⁻ + BMe(OEt) → BMe + OEt⁻", "ωB97M-V": 2.96, "PBE0-D3(BJ)": 3.32, "r²SCAN-D4": 3.35, "B2GP-PLYP-D3(BJ)": 3.15, "CCSD(T)": 2.94}, {"member": "e⁻ + AlMe(OEt) → AlMe + OEt⁻", "ωB97M-V": 1.61, "PBE0-D3(BJ)": 1.83, "r²SCAN-D4": 1.96, "B2GP-PLYP-D3(BJ)": 1.81, "CCSD(T)": 1.71}, {"member": "e⁻ + GaMe(OEt) → GaMe + OEt⁻", "ωB97M-V": 0.62, "PBE0-D3(BJ)": 0.75, "r²SCAN-D4": 0.84, "B2GP-PLYP-D3(BJ)": 0.76, "CCSD(T)": 0.69}, {"member": "e⁻ + InMe(OEt) → InMe + OEt⁻", "ωB97M-V": 0.22, "PBE0-D3(BJ)": 0.28, "r²SCAN-D4": 0.38, "B2GP-PLYP-D3(BJ)": 0.24, "CCSD(T)": 0.2}, {"member": "e⁻ + SiMe(OEt) → SiMe + OEt⁻", "ωB97M-V": 3.17, "PBE0-D3(BJ)": 2.99, "r²SCAN-D4": 2.94, "B2GP-PLYP-D3(BJ)": 3.1, "CCSD(T)": 3.1}], "agreement": {"margin": 0.05, "all methods": {"on_each_member's_sign": {"agree": 6, "disagree": 0}, "on_each_pair's_order": {"agree": 14, "disagree": 1}}, "PBE0-D3(BJ) against ωB97M-V": {"on_each_member's_sign": {"agree": 6, "disagree": 0}, "on_each_pair's_order": {"agree": 14, "disagree": 1}, "mean_difference": 0.0833, "mean_absolute_difference_as_percent_of_the_mean_size": 9.7, "mean_absolute_difference_in_changes_between_members_as_percent_of_their_mean_size": 16.6}, "r²SCAN-D4 against ωB97M-V": {"on_each_member's_sign": {"agree": 6, "disagree": 0}, "on_each_pair's_order": {"agree": 14, "disagree": 1}, "mean_difference": 0.133, "mean_absolute_difference_as_percent_of_the_mean_size": 13.5, "mean_absolute_difference_in_changes_between_members_as_percent_of_their_mean_size": 20.1}, "B2GP-PLYP-D3(BJ) against ωB97M-V": {"on_each_member's_sign": {"agree": 6, "disagree": 0}, "on_each_pair's_order": {"agree": 14, "disagree": 0, "too_close_to_tell": 1}, "mean_difference": 0.0817, "mean_absolute_difference_as_percent_of_the_mean_size": 5.9, "mean_absolute_difference_in_changes_between_members_as_percent_of_their_mean_size": 9.0}, "CCSD(T) against ωB97M-V": {"on_each_member's_sign": {"agree": 6, "disagree": 0}, "on_each_pair's_order": {"agree": 15, "disagree": 0}, "mean_difference": 0.035, "mean_absolute_difference_as_percent_of_the_mean_size": 4.0, "mean_absolute_difference_in_changes_between_members_as_percent_of_their_mean_size": 7.0}}}, {"quantity": "the threshold at 0 K of dissociative ionisation, in eV", "methods_and_checks": ["A threshold is the least energy that an electron has to bring for the parts at rest, with no barrier or resonance calculated, and a negative one means that the step gives out energy. Single points in PySCF, in a triple-zeta basis with diffuse functions (quadruple zeta for CCSD(T)), on ωB97X-D3(BJ) structures, with a shared spin–orbit shift and, unless the value is vertical, zero-point energy. A member may never have been made. Each ion has the lowest form that any start reached. Other isomers weren't searched for, and may lie lower. The check that follows covers only the members that are marked as within it. On 16 measured thresholds of dissociative ionisation (of halomethanes, three hydrides and three carbonyls), ωB97M-V is off by a mean of 0.25 eV (2.1%), which passes the limit of 3% that was set beforehand, as do its trends."], "members": [{"member": "e⁻ + ZnMe(OEt) → ZnMe⁺ + OEt + 2 e⁻", "note": "OEt keeps 1 imaginary mode, of up to 64i cm⁻¹, which pushing the atoms that way didn't remove.", "ωB97M-V": 10.92, "PBE0-D3(BJ)": 10.8, "r²SCAN-D4": 10.97, "B2GP-PLYP-D3(BJ)": 10.97, "CCSD(T)": 11.16}, {"member": "e⁻ + BMe(OEt) → BMe⁺ + OEt + 2 e⁻", "note": "OEt keeps 1 imaginary mode, of up to 64i cm⁻¹, which pushing the atoms that way didn't remove.", "ωB97M-V": 13.3, "PBE0-D3(BJ)": 13.31, "r²SCAN-D4": 13.2, "B2GP-PLYP-D3(BJ)": 13.37, "CCSD(T)": 13.46}, {"member": "e⁻ + AlMe(OEt) → AlMe⁺ + OEt + 2 e⁻", "note": "OEt keeps 1 imaginary mode, of up to 64i cm⁻¹, which pushing the atoms that way didn't remove.", "ωB97M-V": 10.89, "PBE0-D3(BJ)": 10.93, "r²SCAN-D4": 11.01, "B2GP-PLYP-D3(BJ)": 11.09, "CCSD(T)": 11.22}, {"member": "e⁻ + GaMe(OEt) → GaMe⁺ + OEt + 2 e⁻", "note": "OEt keeps 1 imaginary mode, of up to 64i cm⁻¹, which pushing the atoms that way didn't remove.", "ωB97M-V": 9.98, "PBE0-D3(BJ)": 9.92, "r²SCAN-D4": 10.06, "B2GP-PLYP-D3(BJ)": 10.13, "CCSD(T)": 10.23}, {"member": "e⁻ + InMe(OEt) → InMe⁺ + OEt + 2 e⁻", "note": "OEt keeps 1 imaginary mode, of up to 64i cm⁻¹, which pushing the atoms that way didn't remove.", "ωB97M-V": 9.18, "PBE0-D3(BJ)": 9.03, "r²SCAN-D4": 9.13, "B2GP-PLYP-D3(BJ)": 9.16, "CCSD(T)": 9.28}, {"member": "e⁻ + SiMe(OEt) → SiMe⁺ + OEt + 2 e⁻", "note": "OEt keeps 1 imaginary mode, of up to 64i cm⁻¹, which pushing the atoms that way didn't remove.", "ωB97M-V": 11.5, "PBE0-D3(BJ)": 11.55, "r²SCAN-D4": 11.61, "B2GP-PLYP-D3(BJ)": 11.65, "CCSD(T)": 11.77}], "agreement": {"margin": 0.05, "all methods": {"on_each_member's_sign": {"agree": 6, "disagree": 0}, "on_each_pair's_order": {"agree": 14, "disagree": 0, "too_close_to_tell": 1}}, "PBE0-D3(BJ) against ωB97M-V": {"on_each_member's_sign": {"agree": 6, "disagree": 0}, "on_each_pair's_order": {"agree": 14, "disagree": 0, "too_close_to_tell": 1}, "mean_difference": -0.0383, "mean_absolute_difference_as_percent_of_the_mean_size": 0.7, "mean_absolute_difference_in_changes_between_members_as_percent_of_their_mean_size": 6.2}, "r²SCAN-D4 against ωB97M-V": {"on_each_member's_sign": {"agree": 6, "disagree": 0}, "on_each_pair's_order": {"agree": 14, "disagree": 0, "too_close_to_tell": 1}, "mean_difference": 0.035, "mean_absolute_difference_as_percent_of_the_mean_size": 0.8, "mean_absolute_difference_in_changes_between_members_as_percent_of_their_mean_size": 6.4}, "B2GP-PLYP-D3(BJ) against ωB97M-V": {"on_each_member's_sign": {"agree": 6, "disagree": 0}, "on_each_pair's_order": {"agree": 14, "disagree": 0, "too_close_to_tell": 1}, "mean_difference": 0.1, "mean_absolute_difference_as_percent_of_the_mean_size": 1.0, "mean_absolute_difference_in_changes_between_members_as_percent_of_their_mean_size": 5.9}, "CCSD(T) against ωB97M-V": {"on_each_member's_sign": {"agree": 6, "disagree": 0}, "on_each_pair's_order": {"agree": 14, "disagree": 0, "too_close_to_tell": 1}, "mean_difference": 0.225, "mean_absolute_difference_as_percent_of_the_mean_size": 2.1, "mean_absolute_difference_in_changes_between_members_as_percent_of_their_mean_size": 5.9}}}, {"quantity": "the threshold at 0 K of dissociative attachment, with the electron on what remains, in eV", "methods_and_checks": ["A threshold is the least energy that an electron has to bring for the parts at rest, with no barrier or resonance calculated, and a negative one means that the step gives out energy. Single points in PySCF, in a triple-zeta basis with diffuse functions (quadruple zeta for CCSD(T)), on ωB97X-D3(BJ) structures, with a shared spin–orbit shift and, unless the value is vertical, zero-point energy. A member may never have been made. Each ion has the lowest form that any start reached. Other isomers weren't searched for, and may lie lower. Thresholds of attachment aren't checked against measurements."], "members": [{"member": "e⁻ + ZnMe(OEt) → ZnMe⁻ + OEt", "note": "OEt keeps 1 imaginary mode, of up to 64i cm⁻¹, which pushing the atoms that way didn't remove.", "ωB97M-V": 2.86, "PBE0-D3(BJ)": 2.74, "r²SCAN-D4": 2.8, "B2GP-PLYP-D3(BJ)": 2.97, "CCSD(T)": 3.07}, {"member": "e⁻ + InMe(OEt) → InMe⁻ + OEt", "note": "OEt keeps 1 imaginary mode, of up to 64i cm⁻¹, which pushing the atoms that way didn't remove.", "ωB97M-V": 1.67, "PBE0-D3(BJ)": 1.52, "r²SCAN-D4": 1.58, "B2GP-PLYP-D3(BJ)": 1.73, "CCSD(T)": 1.71}, {"member": "e⁻ + SiMe(OEt) → SiMe⁻ + OEt", "note": "OEt keeps 1 imaginary mode, of up to 64i cm⁻¹, which pushing the atoms that way didn't remove.", "ωB97M-V": 4.01, "PBE0-D3(BJ)": 3.55, "r²SCAN-D4": 3.44, "B2GP-PLYP-D3(BJ)": 3.95, "CCSD(T)": 3.92}], "agreement": {"margin": 0.05, "all methods": {"on_each_member's_sign": {"agree": 3, "disagree": 0}, "on_each_pair's_order": {"agree": 3, "disagree": 0}}, "PBE0-D3(BJ) against ωB97M-V": {"on_each_member's_sign": {"agree": 3, "disagree": 0}, "on_each_pair's_order": {"agree": 3, "disagree": 0}, "mean_difference": -0.243, "mean_absolute_difference_as_percent_of_the_mean_size": 8.5, "mean_absolute_difference_in_changes_between_members_as_percent_of_their_mean_size": 14.5}, "r²SCAN-D4 against ωB97M-V": {"on_each_member's_sign": {"agree": 3, "disagree": 0}, "on_each_pair's_order": {"agree": 3, "disagree": 0}, "mean_difference": -0.24, "mean_absolute_difference_as_percent_of_the_mean_size": 8.4, "mean_absolute_difference_in_changes_between_members_as_percent_of_their_mean_size": 21.8}, "B2GP-PLYP-D3(BJ) against ωB97M-V": {"on_each_member's_sign": {"agree": 3, "disagree": 0}, "on_each_pair's_order": {"agree": 3, "disagree": 0}, "mean_difference": 0.0367, "mean_absolute_difference_as_percent_of_the_mean_size": 2.7, "mean_absolute_difference_in_changes_between_members_as_percent_of_their_mean_size": 7.3}, "CCSD(T) against ωB97M-V": {"on_each_member's_sign": {"agree": 3, "disagree": 0}, "on_each_pair's_order": {"agree": 3, "disagree": 0}, "mean_difference": 0.0533, "mean_absolute_difference_as_percent_of_the_mean_size": 4.0, "mean_absolute_difference_in_changes_between_members_as_percent_of_their_mean_size": 12.8}}}]}